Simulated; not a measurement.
{"material": "amorphous Zr₀.₉Ta₀.₁O₂.₀₅ on GaN", "family": "amorphous insulators on GaN and silicon carbide", "design": {"channel": "GaN", "host": "Zr", "guest": "Ta", "share": 0.1, "nitrogen": 0}, "what": "one cell of amorphous Zr₀.₉Ta₀.₁O₂.₀₅", "formula": "Ta4Zr31O72", "method": "Quenched from the melt with the learned potential PET-MAD, which also gave the vibrations, and relaxed with its cell in r²SCAN (our DFT code). The gap with vibrations is from one snapshot, so its difference from the gap at rest is noisy. A gap is at Γ. It passes over one filled level for every 20 anions, and up to as many empty ones that are spread over fewer than ten atoms. The optical permittivity is from r²SCAN in VASP.", "check_against_measurements": {"summary": "Barriers for holes were compared with 18 photoemission values from three groups, mostly of simple oxides on GaN. A change of insulator within one group's values was 0.63 eV off, against 1.03 eV for predicting no change, but among the metal oxides alone it was hardly better than predicting no change. Barriers for electrons failed the same check (1.6 eV off, no better than no change), and oxynitrides, the interface's own dipole and the other properties are unchecked.", "properties": {"barrier for holes": {"bar": "missed, with an error in a change of 0.63 eV, where 0.5 was allowed and predicting no change gives 1.03", "least_change_taken_as_resolved": "0.65 eV"}}, "failed": {"barrier for electrons": "an error in a change of 1.63 eV, against a bar of 0.50 and 1.60 for predicting no change"}}, "known_limit": "Against 12 measured cases on GaN and SiC, ten of this method's conduction edges were within about 0.8 eV, as often high as low. MgO's was about 3 eV too low, and that of an oxide of Al and Ti 1.5 eV too high. So a change in the barrier for electrons between insulators was no better than predicting none.", "caveats": ["By our own rule, a cell is partly crystallised if its cations' strongest Bragg peak is over half a perfect crystal's. Glassy ones have 0.15 to 0.4 of it, and some lie between.", "The hybrid's gaps of these glasses can miss those of real films by about 2 eV either way. Silica's is 9.9 eV against a measured 8.9 (Afanas'ev and Stesmans, 2000), and MgO's barriers on GaN are 2.3 eV for holes and 0.1 for electrons, against a measured 1.2 and 2.8 (Supardan and colleagues, 2019)."], "quench_ps": 14.1, "partly_crystallised": false, "density_g_cm3": 5.078, "optical_permittivity_zz": 4.06, "gap_ev": {"r2scan": 4.287, "hse06": 5.163, "dielectric_dependent_pbe0": 5.896, "dielectric_dependent_pbe0_with_vibrations": 5.533}, "cations": {"Ta": {"anions_around": 6.0, "median_bond_angstrom": 2.006}, "Zr": {"anions_around": 6.258, "median_bond_angstrom": 2.112}}, "largest_force_left_ev_angstrom": 0.036, "structure_from_learned_potential": {"lattice_angstrom": [[11.559, 0.0, 0.0], [0.0, 11.559, 0.0], [0.0, 0.0, 11.559]], "sites_fractional": [["Zr", 0.1369, 0.3257, 0.8167], ["Zr", 0.1433, 0.5807, 0.9621], ["Ta", 0.2316, 0.3442, 0.4792], ["O", 0.1972, 0.7596, 0.8908], ["O", 0.5562, 0.5474, 0.5793], ["Zr", 0.6682, 0.4091, 0.5478], ["O", 0.0007, 0.6698, 0.9982], ["Zr", 0.2054, 0.0711, 0.13], ["O", 0.663, 0.2387, 0.4678], ["O", 0.2907, 0.3618, 0.3203], ["O", 0.8963, 0.7495, 0.7311], ["O", 0.5041, 0.3918, 0.4113], ["O", 0.7159, 0.7308, 0.9591], ["O", 0.2969, 0.2121, 0.0912], ["O", 0.0446, 0.0329, 0.0609], ["O", 0.94, 0.8998, 0.2592], ["O", 0.2755, 0.6472, 0.0701], ["O", 0.8231, 0.5608, 0.8626], ["O", 0.3279, 0.2274, 0.5319], ["Zr", 0.4926, 0.1832, 0.5131], ["O", 0.1251, 0.7424, 0.5889], ["Zr", 0.9147, 0.9456, 0.6787], ["O", 0.553, 0.395, 0.8885], ["O", 0.8907, 0.4851, 0.2348], ["O", 0.1064, 0.6784, 0.3129], ["Zr", 0.9253, 0.0693, 0.1943], ["Zr", 0.9395, 0.502, 0.7451], ["Zr", 0.3373, 0.0527, 0.8158], ["O", 0.4689, 0.7556, 0.0453], ["Ta", 0.7716, 0.0318, 0.908], ["Zr", 0.6255, 0.9527, 0.6308], ["O", 0.5239, 0.8528, 0.7375], ["O", 0.9974, 0.0876, 0.5927], ["O", 0.6495, 0.9539, 0.9755], ["O", 0.2157, 0.0061, 0.9454], ["O", 0.5874, 0.0149, 0.4695], ["Zr", 0.9582, 0.3889, 0.0919], ["O", 0.9517, 0.2468, 0.1757], ["O", 0.1133, 0.4818, 0.1225], ["Zr", 0.3912, 0.3195, 0.9916], ["Zr", 0.201, 0.8188, 0.721], ["O", 0.7781, 0.3836, 0.0552], ["O", 0.732, 0.3078, 0.6989], ["O", 0.525, 0.3201, 0.627], ["Zr", 0.458, 0.3075, 0.2611], ["Zr", 0.4575, 0.5695, 0.4215], ["O", 0.2752, 0.9202, 0.1569], ["Zr", 0.1873, 0.5352, 0.2707], ["O", 0.1797, 0.1512, 0.7902], ["O", 0.3025, 0.9504, 0.6863], ["Zr", 0.9227, 0.4844, 0.4252], ["O", 0.5246, 0.2322, 0.0852], ["O", 0.317, 0.6733, 0.6985], ["O", 0.2565, 0.4112, 0.9123], ["O", 0.747, 0.9373, 0.7618], ["Zr", 0.7266, 0.0982, 0.4058], ["Zr", 0.4515, 0.6063, 0.1416], ["O", 0.4609, 0.1618, 0.3407], ["O", 0.4144, 0.4375, 0.1207], ["O", 0.1022, 0.0944, 0.2688], ["O", 0.1157, 0.9331, 0.4422], ["O", 0.5677, 0.5948, 0.2809], ["O", 0.7369, 0.4834, 0.4012], ["Zr", 0.0077, 0.8023, 0.3809], ["O", 0.9072, 0.1016, 0.7982], ["Zr", 0.5642, 0.8162, 0.9096], ["Zr", 0.3011, 0.8245, 0.0179], ["O", 0.4113, 0.9233, 0.9156], ["O", 0.092, 0.4448, 0.3905], ["O", 0.8996, 0.8601, 0.5284], ["O", 0.1145, 0.2326, 0.4611], ["O", 0.1901, 0.3889, 0.6423], ["Zr", 0.4913, 0.6948, 0.6547], ["O", 0.7775, 0.0645, 0.5882], ["Zr", 0.7116, 0.489, 0.2248], ["Ta", 0.0563, 0.0669, 0.8939], ["O", 0.9769, 0.3328, 0.7288], ["Zr", 0.8783, 0.744, 0.9087], ["O", 0.5528, 0.6455, 0.828], ["Zr", 0.1814, 0.5777, 0.6139], ["O", 0.8879, 0.6646, 0.4203], ["O", 0.7901, 0.5325, 0.628], ["O", 0.348, 0.6071, 0.283], ["O", 0.6189, 0.5558, 0.0784], ["Zr", 0.5747, 0.2569, 0.7797], ["O", 0.4147, 0.2082, 0.8521], ["O", 0.2904, 0.5151, 0.4877], ["Zr", 0.6951, 0.2287, 0.095], ["O", 0.0521, 0.2217, 0.9434], ["O", 0.7392, 0.1125, 0.2321], ["O", 0.9044, 0.9197, 0.9252], ["O", 0.0685, 0.9378, 0.7657], ["O", 0.8313, 0.1058, 0.0418], ["O", 0.6642, 0.779, 0.582], ["O", 0.4403, 0.7225, 0.4963], ["Ta", 0.0589, 0.0823, 0.4365], ["O", 0.004, 0.5437, 0.5817], ["O", 0.684, 0.1753, 0.8973], ["Zr", 0.8736, 0.2224, 0.6386], ["O", 0.643, 0.3354, 0.2339], ["O", 0.9052, 0.0952, 0.3812], ["O", 0.5245, 0.0952, 0.6815], ["Zr", 0.8159, 0.7016, 0.5762], ["O", 0.8725, 0.334, 0.5089], ["O", 0.0191, 0.439, 0.9218], ["Zr", 0.6585, 0.5398, 0.9146], ["O", 0.1068, 0.5668, 0.7791]]}, "structure_after_r2scan": {"lattice_angstrom": [[11.626, 0.016, 0.014], [0.016, 11.4, 0.272], [0.014, 0.272, 11.612]], "sites_fractional": [["Zr", 0.1373, 0.3179, 0.8164], ["Zr", 0.1487, 0.5761, 0.9572], ["Ta", 0.2352, 0.3451, 0.4808], ["O", 0.2035, 0.7537, 0.8844], ["O", 0.563, 0.5518, 0.5755], ["Zr", 0.6771, 0.4129, 0.5521], ["O", 0.0004, 0.6589, 0.993], ["Zr", 0.2015, 0.0642, 0.1289], ["O", 0.67, 0.2466, 0.4693], ["O", 0.2922, 0.3673, 0.3222], ["O", 0.8914, 0.7488, 0.7313], ["O", 0.5037, 0.3887, 0.4129], ["O", 0.7155, 0.7218, 0.9605], ["O", 0.2942, 0.2045, 0.0811], ["O", 0.0421, 0.0195, 0.065], ["O", 0.9482, 0.9046, 0.2772], ["O", 0.2705, 0.6455, 0.0744], ["O", 0.8248, 0.5574, 0.8637], ["O", 0.3315, 0.2297, 0.5439], ["Zr", 0.4956, 0.1958, 0.5119], ["O", 0.1256, 0.7438, 0.5757], ["Zr", 0.9091, 0.9424, 0.6833], ["O", 0.5531, 0.3924, 0.8896], ["O", 0.8879, 0.4915, 0.2319], ["O", 0.1078, 0.6768, 0.3145], ["Zr", 0.9248, 0.0681, 0.1977], ["Zr", 0.9423, 0.5036, 0.747], ["Zr", 0.3362, 0.0552, 0.8069], ["O", 0.4654, 0.7516, 0.0348], ["Ta", 0.7675, 0.0298, 0.9132], ["Zr", 0.6228, 0.9577, 0.6348], ["O", 0.5161, 0.851, 0.7332], ["O", 0.9941, 0.0866, 0.5904], ["O", 0.6502, 0.9443, 0.9823], ["O", 0.2129, 0.9962, 0.9429], ["O", 0.5856, 0.027, 0.4757], ["Zr", 0.9517, 0.4021, 0.0884], ["O", 0.9378, 0.2504, 0.1618], ["O", 0.1121, 0.4788, 0.1208], ["Zr", 0.3913, 0.3183, 0.9901], ["Zr", 0.1985, 0.8166, 0.7126], ["O", 0.7721, 0.3923, 0.0468], ["O", 0.7334, 0.3004, 0.7002], ["O", 0.5301, 0.3282, 0.6286], ["Zr", 0.4613, 0.3139, 0.2608], ["Zr", 0.4586, 0.5738, 0.4229], ["O", 0.2753, 0.9123, 0.1539], ["Zr", 0.19, 0.5369, 0.2629], ["O", 0.1788, 0.1461, 0.7849], ["O", 0.2999, 0.9494, 0.6836], ["Zr", 0.9284, 0.4909, 0.4234], ["O", 0.5262, 0.2368, 0.0927], ["O", 0.316, 0.6709, 0.6911], ["O", 0.2542, 0.4117, 0.9096], ["O", 0.7382, 0.9322, 0.7724], ["Zr", 0.7292, 0.1045, 0.409], ["Zr", 0.4483, 0.6058, 0.1405], ["O", 0.4542, 0.1673, 0.3454], ["O", 0.4046, 0.4369, 0.1187], ["O", 0.0992, 0.0995, 0.2645], ["O", 0.1263, 0.9395, 0.4461], ["O", 0.5657, 0.5978, 0.2802], ["O", 0.7406, 0.4924, 0.4025], ["Zr", 0.0226, 0.8007, 0.3961], ["O", 0.903, 0.0984, 0.7965], ["Zr", 0.5658, 0.8148, 0.9031], ["Zr", 0.2998, 0.8263, 0.0115], ["O", 0.4145, 0.9288, 0.9113], ["O", 0.0966, 0.4477, 0.3923], ["O", 0.9039, 0.8622, 0.5324], ["O", 0.1234, 0.2291, 0.4584], ["O", 0.1873, 0.3866, 0.6426], ["Zr", 0.4911, 0.6938, 0.6531], ["O", 0.7766, 0.0614, 0.5919], ["Zr", 0.7097, 0.4954, 0.2288], ["Ta", 0.0521, 0.0508, 0.8963], ["O", 0.9779, 0.332, 0.7309], ["Zr", 0.876, 0.7379, 0.9084], ["O", 0.558, 0.643, 0.8256], ["Zr", 0.1821, 0.5757, 0.6106], ["O", 0.8897, 0.6706, 0.4225], ["O", 0.7917, 0.5347, 0.6341], ["O", 0.3487, 0.6086, 0.2835], ["O", 0.6108, 0.5514, 0.0808], ["Zr", 0.5721, 0.2568, 0.7808], ["O", 0.4104, 0.2116, 0.8515], ["O", 0.2973, 0.5136, 0.4928], ["Zr", 0.6972, 0.2313, 0.097], ["O", 0.0506, 0.2067, 0.9364], ["O", 0.7368, 0.1119, 0.2359], ["O", 0.9088, 0.9173, 0.9218], ["O", 0.0664, 0.9312, 0.7628], ["O", 0.8263, 0.093, 0.0474], ["O", 0.6635, 0.7874, 0.5826], ["O", 0.4412, 0.7261, 0.4932], ["Ta", 0.0578, 0.0848, 0.4353], ["O", 0.005, 0.5438, 0.5809], ["O", 0.6821, 0.1745, 0.9032], ["Zr", 0.8776, 0.2214, 0.6432], ["O", 0.6472, 0.3371, 0.2363], ["O", 0.9045, 0.1068, 0.3795], ["O", 0.5203, 0.0989, 0.6871], ["Zr", 0.8126, 0.7057, 0.574], ["O", 0.8767, 0.3411, 0.5123], ["O", 0.022, 0.4338, 0.9191], ["Zr", 0.6622, 0.5337, 0.9209], ["O", 0.1064, 0.5741, 0.7745]]}, "run_times": ["r²SCAN and HSE06 on the channel's crystal in our DFT code (4 atoms): 11 s on 16 vCPUs (Intel Xeon).", "melt, quench and vibrations of the glass with PET-MAD, 6 runs (107 atoms): 2,308 to 2,404 s each on 4 vCPUs (AMD EPYC).", "r²SCAN relaxation of the glass in our DFT code, 6 runs (107 atoms): 113 to 614 s each on 16 vCPUs (AMD EPYC, Intel Xeon).", "levels of the glass in our DFT code, once with HSE06 and twice with dielectric-dependent PBE0, 6 runs (107 atoms): 336 to 632 s each on 16 vCPUs (AMD EPYC, Intel Xeon).", "melt and quench of the insulator on the channel with PET-MAD, 10 runs (284 atoms): 1,248 to 1,558 s each on 16 vCPUs (AMD EPYC, Intel Xeon).", "r²SCAN relaxation of the stack in our DFT code, 10 runs (374 atoms): 373 to 942 s each on 16 vCPUs (AMD EPYC, Intel Xeon)."]}